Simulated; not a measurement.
{"formula": "Ag5HgCl12", "space_group": "P-1", "property": "orbital make-up of the electronic states", "method": {"name": "r²SCAN+rVV10, with Löwdin's projections of the states", "program": "our DFT code", "known_error": "In our tests on 61 crystals, our DFT code and VASP agreed within 0.05 eV on a centre and 1 point on a share nine times in ten, but another choice of orbitals often changes a share by 10 to 60% of itself, and typically moves a centre by 0.1 eV, or by 0.3 for an early metal's d and 0.7 for a metal's p."}, "notes": ["Our DFT code projects the states on free atoms' orbitals, made orthogonal by Löwdin's method, and our own script averages over energy, so counts and shares are approximate.", "A shell's centre is the mean energy of the middle 80% of its filled states, over all its element's atoms, and its marks are the means around their 10% and 90% points. Its count includes its share of the bonds, so a formally empty shell has one too.", "Energies are from the valence-band top, and states are counted down to −12 eV, or −17 for Hg 5d and Cl 3p. A shell may have gaps between its marks, so its centre is a mean and needn't be a level. Weight in a distant band can pull a mark far out, and the centre too.", "The shares of the highest filled and the lowest empty state are means over any states that are degenerate with them. Those within 0.3 eV can differ, since a flatter band nearby can outweigh that state.", "The rest of the states lies in shells that aren't named, such as most elements' outer s, or in no orbital, as between the atoms. Most metals' empty p shells aren't projected on, so their neighbours' counts and shares take in part of that weight.", "These states are calculated without spin–orbit coupling, which would split Hg 5d.", "The remaining notes are on the crystal's structure and ground state.", "Without a U, the gap in r²SCAN+rVV10 of a compound with moments on an open d shell can be several times too narrow.", "r²SCAN+rVV10 can choose the wrong magnetic order, or give one to a crystal that really has none."], "caution": "The crystal's structure or ground state is in some doubt; see the notes after the results.", "values": {"filled_shells": {"Ag 4d": {"electrons_per_atom": 9.5, "centre_eV": -3.28, "lower_mark_eV": -4.8, "upper_mark_eV": -1.3}, "Hg 5d": {"electrons_per_atom": 10.0, "centre_eV": -5.68, "lower_mark_eV": -6.1, "upper_mark_eV": -3.6}, "Cl 3p": {"electrons_per_atom": 5.4, "centre_eV": -2.46, "lower_mark_eV": -4.7, "upper_mark_eV": -0.6}}, "shares_within_0.3_eV_of_the_valence_band_top_percent": {"Cl 3p": 71, "Ag 4d": 27, "Hg 5d": 1, "the rest": 1}, "shares_within_0.3_eV_of_the_conduction_band_bottom_percent": {"Cl 3p": 62, "Ag 4d": 36, "the rest": 2}, "shares_of_the_highest_filled_state_percent": {"Cl 3p": 71, "Ag 4d": 27, "the rest": 1}, "shares_of_the_lowest_empty_state_percent": {"Cl 3p": 60, "Ag 4d": 38, "the rest": 2}}, "structure": {"cell": {"a": 6.473, "b": 6.481, "c": 11.552, "alpha": 84.93, "beta": 80.53, "gamma": 66.55}, "sites": [["Ag", "1a", 0, 0, 0], ["Ag", "2i", 0.1652, 0.6656, 0.5002], ["Ag", "2i", 0.3326, 0.3325, 0.9979], ["Hg", "1f", 0.5, 0, 0.5], ["Cl", "2i", 0.0777, 0.2962, 0.8722], ["Cl", "2i", 0.1692, 0.3715, 0.3758], ["Cl", "2i", 0.1555, 0.9509, 0.6297], ["Cl", "2i", 0.2559, 0.0399, 0.1254], ["Cl", "2i", 0.4098, 0.6333, 0.8763], ["Cl", "2i", 0.4918, 0.6988, 0.3705]], "relaxed_in": "r²SCAN+rVV10", "starting_structure": "a calculated one from the Alexandria database"}, "ground_state": {"method": "r²SCAN+rVV10", "program": "our DFT code", "energy_above_hull_meV_per_atom": 18, "magnetic_order": "antiferromagnetic"}, "notes_on_the_results": {"notes": ["The remaining notes are on the crystal's structure and ground state.", "A non-collinear magnetic order, of which none was calculated, is likely to be lower."]}, "run_times": {"this_property": ["Our DFT code, r²SCAN+rVV10 single point with density of states (36 atoms, 45 k-points, 225-point k-mesh for the density of states, spin-polarised): 5.6 min on 16 vCPUs (Intel Xeon)."]}}